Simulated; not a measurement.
{"formula": "TaMo5", "space_group": "C2/m", "property": "relaxed structure and formation energy", "method": {"name": "r²SCAN", "program": "dft", "known_error": "On alloys and other crystals with few anions or none in our tests, it missed measured formation enthalpies by 0.05 eV per atom and volumes by 1.5% on average. Its competing phases and elements may have used one too. Put on one zero, their energies agreed within 0.13 meV per atom in nine of ten, but about one magnetic run in fifty ended in another state."}, "notes": ["A learned potential took the relaxation's first steps, and DFT finished it. No distortion of lower symmetry was looked for, except any that an order of spins or orbitals brings, so the crystal may be unstable against one.", "The values with spin–orbit coupling rest on a further run, with no atom moved. All the others leave it out.", "The hull is built from a list of measured and predicted phases of these elements, in the same method. Most of those were relaxed by a learned potential and then loosely by DFT, which in a few left the potential's cell as it was.", "In our tests the cohesive energies of 22 transition metals missed by 0.4 eV per atom on average, and a compound carries its elements' errors in proportion.", "The states at the Fermi level are averaged over about 0.1 eV.", "A label such as Mo1 counts that element's sites, in the structure's order.", "The formation energy is relative to bcc Ta and bcc Mo.", "Our list of phases has no other structure of this formula, so none was compared."], "structure": {"cell": {"a": 10.034, "b": 3.172, "c": 6.347, "beta": 108.4}, "sites": [["Ta", "2a", 0, 0, 0], ["Mo", "2c", 0, 0, 0.5], ["Mo", "4i", 0.3309, 0, 0.6626], ["Mo", "4i", 0.3319, 0, 0.1691]], "relaxed_in": "r²SCAN", "before_relaxation": {"source": "a calculated one from the Alexandria database", "space_group": "C2/m", "cell": {"a": 10.083, "b": 3.183, "c": 6.379, "beta": 108.43}, "sites": [["Ta", "2a", 0, 0, 0], ["Mo", "2c", 0, 0, 0.5], ["Mo", "4i", 0.3311, 0, 0.6627], ["Mo", "4i", 0.3318, 0, 0.1687]]}}, "values": {"formation_energy_eV_per_atom": -0.094, "energy_above_hull_meV_per_atom": 1, "cohesive_energy_eV_per_atom": 6.11, "band_gap_eV": 0.0, "states_at_fermi_level_per_eV_per_atom": 0.48, "unenhanced_sommerfeld_coefficient_mJ_per_K2_per_mol_of_atoms": 1.12, "density_g_per_cm3": 11.45, "volume_Å3_per_atom": 15.98, "magnetic_order": "none", "formation_energy_with_spin_orbit_eV_per_atom": -0.097, "band_gap_with_spin_orbit_eV": 0.0, "states_at_fermi_level_with_spin_orbit_per_eV_per_atom": 0.47, "dimensions_of_bonding": 3, "is_polar": false, "nearest_neighbours_Å": {"Mo–Mo": 2.7, "Ta–Mo": 2.77}, "neighbours": {"Ta": "12 Mo (8 at 2.77, 2 at 3.16 and 2 at 3.17 Å) and 2 Ta at 3.17 Å", "Mo1": "12 Mo (8 at 2.75, 2 at 3.15 and 2 at 3.17 Å) and 2 Ta at 3.17 Å", "Mo2": "12 Mo (6 at 2.70 to 2.75 and 6 at 3.14 to 3.21 Å) and 2 Ta at 2.77 Å", "Mo3": "11 Mo (6 at 2.73 to 2.76 and 5 at 3.14 to 3.21 Å) and 3 Ta (2 at 2.77 and 1 at 3.16 Å)"}, "lowest_mixture_of_other_formulas": [{"formula": "TaMo4", "space_group": "I4/mmm", "share_of_atoms": 0.833, "formation_energy_eV_per_atom": -0.115, "structure_is_from": "Alexandria"}, {"formula": "Mo", "share_of_atoms": 0.167}], "energy_above_that_mixture_meV_per_atom": 1}, "notes_on_the_results": {"notes": ["The relaxed crystal is itself among the listed phases, one from Alexandria.", "No lower state came from starting with parallel spins."]}, "run_times": {"relaxation_and_ground_state": ["The learned potential PET-MAD, first guess at the structure, which DFT may not use (6 atoms): 22 s on 4 vCPUs (AMD EPYC).", "r²SCAN single point, 5 runs (6 atoms): from 9 s (108 k-points, spin-polarised) to 21 s (972 k-points) on 4 vCPUs (AMD EPYC), summing to 64 s.", "r²SCAN relaxation, 2 runs (6 atoms): 8 s (432 k-points, 6 steps) and 15 s (972 k-points, 5 steps) on 16 vCPUs (AMD EPYC).", "r²SCAN single point with band energies (6 atoms, 480 k-points, bands at 614 k-points): 10 s on 16 vCPUs (AMD EPYC).", "r²SCAN single point with density of states (6 atoms, 225 k-points, 1,800-point k-mesh for the density of states): 5 s on 16 vCPUs (AMD EPYC).", "r²SCAN+SOC single point with density of states (6 atoms, 225 k-points, 1,800-point k-mesh for the density of states): 35 s on 16 vCPUs (AMD EPYC).", "Together these used 25 vCPU-minutes."]}}